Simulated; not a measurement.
{"formula": "CaGeWO6", "space_group": "P-31c", "property": "orbital make-up of the electronic states", "method": {"name": "r²SCAN, with Löwdin's projections of the states", "program": "our DFT code", "known_error": "In our tests on 61 crystals, our DFT code and VASP agreed within 0.05 eV on a centre and 1 point on a share nine times in ten, but another choice of orbitals often changes a share by 10 to 60% of itself, and typically moves a centre by 0.1 eV, or by 0.3 for an early metal's d and 0.7 for a metal's p."}, "notes": ["Our DFT code projects the states on free atoms' orbitals, made orthogonal by Löwdin's method, and our own script averages over energy, so counts and shares are approximate.", "A shell's centre is the mean energy of the middle 80% of its filled states, over all its element's atoms, and its marks are the means around their 10% and 90% points. Its count includes its share of the bonds, so a formally empty shell has one too.", "What a shell has below the lowest energy that is counted, as in the 2s bands of N, O and F, is left out, so its count can be short.", "Energies are from the valence-band top, and states are counted down to −12 eV, or −17 for Ge 4s. A shell may have gaps between its marks, so its centre is a mean and needn't be a level. Weight in a distant band can pull a mark far out, and the centre too.", "The shares of the highest filled and the lowest empty state are means over any states that are degenerate with them. Those within 0.3 eV can differ, since a flatter band nearby can outweigh that state.", "The rest of the states lies in shells that aren't named, such as most elements' outer s, or in no orbital, as between the atoms. Most metals' empty p shells aren't projected on, so their neighbours' counts and shares take in part of that weight.", "The empty d shell of Ca is projected on for the shares, and not for the counts.", "The d shell of Ca is wide enough to take in part of the neighbours' states, so its weight in the filled states can be too high.", "These states are calculated without spin–orbit coupling, which would split W 5d.", "The remaining notes are on the crystal's structure and ground state.", "In a wide-gap oxide of Ti, V, Nb, Ta, Mo or W, the gap in r²SCAN is typically 0 to 15% below the measured edge of absorption, by our tests."], "values": {"filled_shells": {"Ge 4s": {"electrons_per_atom": 0.6, "centre_eV": -6.78, "lower_mark_eV": -7.2, "upper_mark_eV": -3.6}, "Ge 4p": {"electrons_per_atom": 0.9, "centre_eV": -4.19, "lower_mark_eV": -5.1, "upper_mark_eV": -1.8}, "W 5d": {"electrons_per_atom": 3.0, "centre_eV": -3.86, "lower_mark_eV": -5.4, "upper_mark_eV": -1.6}, "O 2p": {"electrons_per_atom": 5.0, "centre_eV": -2.0, "lower_mark_eV": -4.9, "upper_mark_eV": -0.3}}, "shares_within_0.3_eV_of_the_valence_band_top_percent": {"O 2p": 97, "Ca 3d": 1, "W 5d": 1, "the rest": 2}, "shares_within_0.3_eV_of_the_conduction_band_bottom_percent": {"W 5d": 60, "O 2p": 20, "Ge 4s": 12, "Ca 3d": 2, "the rest": 6}, "shares_of_the_highest_filled_state_percent": {"O 2p": 98, "the rest": 1}, "shares_of_the_lowest_empty_state_percent": {"W 5d": 59, "O 2p": 19, "Ge 4s": 14, "the rest": 9}}, "structure": {"cell": {"a": 5.062, "c": 10.021}, "sites": [["Ca", "2b", 0, 0, 0], ["Ge", "2c", "1/3", "2/3", 0.25], ["W", "2d", "2/3", "1/3", 0.25], ["O", "12i", 0.004, 0.3786, 0.1448]], "relaxed_in": "r²SCAN", "starting_structure": "a calculated one from the Alexandria database"}, "ground_state": {"method": "r²SCAN", "program": "our DFT code", "energy_above_hull_meV_per_atom": 92, "magnetic_order": "none"}, "run_times": {"this_property": ["Our DFT code, r²SCAN single point with density of states, 2 runs (18 atoms, 108 k-points, 1,014-point k-mesh for the density of states): 19 to 23 s each on 16 vCPUs (AMD EPYC).", "Of these, the runs added for the analysis of the shells (methods run: r²SCAN) used 5.1 vCPU-minutes.", "Of these, the runs added for the analysis of the band edges (methods run: r²SCAN) used 6.1 vCPU-minutes.", "A calculation may also rest on runs that weren't added for it."]}}